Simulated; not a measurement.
{"formula": "CaPt2SnSi", "space_group": "P4/nmm", "property": "plasma frequency and Fermi velocity", "method": {"name": "r²SCAN", "program": "The DFT code and BoltzTraP2 26.3.1", "known_error": "In our tests on 28 metals, its plasma frequencies missed the measured ones by 13% in the median and were mostly too high, most of all in the magnets Fe and FeSn, at 1.7 and 2.6 times the measured."}, "notes": ["BoltzTraP2 interpolated the bands from 1672 irreducible k-points. The sums over the Fermi surface are at 300 K, without spin–orbit coupling. The plasma frequency is Drude's, unscreened. All electrons are taken to have one mean free path λ, which isn't calculated. Correlations that make electrons heavier are left out."], "values": {"plasma_frequency_eV": 4.99, "rms_fermi_velocity_1e5_m_per_s": 6.84, "resistivity_times_mean_free_path_1e-16_ohm_m2": 13.9, "lowest_plasma_frequency_eV": 3.1, "highest_plasma_frequency_eV": 5.7, "resistivity_times_mean_free_path_along_best_axis_1e-16_ohm_m2": 10.5, "resistivity_times_mean_free_path_along_worst_axis_1e-16_ohm_m2": 40.6}, "structure": {"origin_choice": 2, "cell": {"a": 4.329, "c": 10.432}, "sites": [["Ca", "2c", 0.25, 0.25, 0.2336], ["Pt", "2a", 0.75, 0.25, 0], ["Pt", "2c", 0.25, 0.25, 0.6626], ["Sn", "2b", 0.75, 0.25, 0.5], ["Si", "2c", 0.25, 0.25, 0.8862]], "relaxed_in": "r²SCAN", "starting_structure": "a calculated one from the Open Quantum Materials Database"}, "ground_state": {"method": "r²SCAN", "program": "dft", "energy_above_hull_meV_per_atom": 0, "magnetic_order": "none"}, "notes_on_the_results": {"notes": ["The plasma frequency is 5.70 eV in the ab plane and 3.10 along c, with a root mean square of 4.99. On their own k-mesh, these sums have 0.40 states per eV and atom at the Fermi level.", "The resistivity times λ is 10.5 × 10⁻¹⁶ Ω m² in the ab plane and 40.6 along c, with a harmonic mean of 13.9."]}, "run_times": {"this_property": ["r²SCAN single point with band energies (10 atoms, 256 k-points, bands at 50 k-points): 20 s on 4 vCPUs (AMD EPYC).", "r²SCAN single point with band energies, 9 runs (10 atoms, 256 k-points): from 9 s (bands at 115 k-points) to 21 s (bands at 836 k-points) on 16 vCPUs (AMD EPYC), summing to 2.4 min.", "BoltzTraP2, band interpolation and Boltzmann transport, 5 runs (10 atoms, 7 bands): from 7 s (50 irreducible k-points) to 23 s (1,672 irreducible k-points) on 4 vCPUs (Intel Xeon), summing to 60 s.", "Together these used 43 vCPU-minutes."]}}